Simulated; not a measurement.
{"formula": "SrNiZn2", "space_group": "R-3m", "property": "optical response and colour of a metal", "method": {"name": "r²SCAN", "program": "dft", "known_error": "In our tests on 21 metals, its reflectance near 633 nm missed the measured one by 4 percentage points in the median, but by 19 to 28 in copper, TiN and AuAl₂, and in an earlier test by 38 in VN."}, "notes": ["The spectrum is that of independent particles, without local fields or spin–orbit coupling. The free electrons' damping isn't calculated, but taken as 0.1 eV. The transitions between bands are smeared by 0.1 eV, and their lifetimes, which would smooth peaks and dips, are left out.", "A reflectance is a flat surface's at normal incidence, and the colour is that of its mirror reflection in daylight. They and ε are means over polarisations. The film is free-standing and has that mean ε, and the sunlight is AM1.5G. The sphere is far smaller than the wavelength, and a value for a range is a mean over photon energy.", "The lowest plasmon is taken as the first energy at which ε₁ rises through zero with an ε₂ under 2, or under 5 if that zero is sharp. The strongest peak of energy loss can lie far higher. Over 8 eV ε₁ often grazes zero, so the plasmon can be many eV wide, and another zero could have counted. Its energy hasn't been tested against measurement."], "caution": "The crystal's structure or ground state is in some doubt; see the notes after the results.", "values": {"unscreened_plasma_energy_of_free_electrons_eV": 5.25, "least_unscreened_plasma_energy_over_polarisations_eV": 2.51, "polarisation_of_plasmon_and_onset": "across c", "lowest_plasmon_eV": 10.96, "interband_onset_eV": null, "reflectance_percent": {"450 nm": 58, "550 nm": 59, "633 nm": 57, "650 nm": 58}, "permittivity_at_633_nm": {"ε1": -4.0, "ε2": 11}, "interband_ε2": {"0.5 eV": 40, "0.75 eV": 41, "1 eV": 16, "1.25 eV": 13, "1.5 eV": 14, "2 eV": 11, "3 eV": 5.4, "5 eV": 5.2}, "plasmonic_quality_−ε1/ε2_at_633_nm": 0.37, "colour_CIELAB": {"L*": 81, "a*": -2, "b*": 0, "C*": 2}, "sunlight_absorbed_by_an_opaque_piece_percent": 36, "daylight_through_a_10_nm_film_percent": 36, "width_of_hyperbolic_range_eV": 0.04, "absorption_of_a_small_sphere_in_water_um2_per_um3": {"400 to 700 nm": 27, "700 to 1350 nm": 5.0}, "mean_interband_ε2_from_800_to_2500_nm": 24}, "structure": {"cell": {"a": 4.202, "c": 16.268}, "sites": [["Sr", "3a", 0, 0, 0], ["Ni", "3b", 0, 0, 0.5], ["Zn", "6c", 0, 0, 0.1924]], "relaxed_in": "r²SCAN", "starting_structure": "a calculated one from the Alexandria database"}, "ground_state": {"method": "r²SCAN", "program": "dft", "energy_above_hull_meV_per_atom": 26, "magnetic_order": "none"}, "notes_on_the_results": {"notes": ["The free electrons' plasma energy is 5.25 eV (6.2 across c and 2.5 along c). The plasmon is given for light polarised across c, where the crystal conducts best. With the transitions between bands, the lowest plasmon lies at 10.96 eV, where that polarisation's ε₁ rises through zero and ε₂, with the free electrons' part, is 0.78.", "Up to 8 eV, the mean ε₂ of the transitions between bands has a local peak of 5.3 at 4.9 eV. For light polarised across c, the ε₂ of the transitions between bands is already over 1 at 0.3 eV, the lowest energy that is looked at, so no onset is given. A clear window, in which it stays under 1 just above the plasmon, is looked for only where the plasmon lies under 5 eV.", "At 633 nm, by axis, ε is −8.8 + 10i across c and 5.7 + 12i along c. Depending on the polarisation, it reflects 65% across c and 40% along c, a contrast of 25 points.", "Between 0.5 and 5 eV, a small sphere of it in water absorbs with its most prominent peak at 3.69 eV, where its cross-section for each volume is 90 μm² per μm³ and ε is −2.7 + 3.2i for the polarisation that absorbs most. The sphere's plasmon needs ε₁ near −3.5 and a small ε₂.", "From 3.30 eV to 5.00 eV, ε₁ is negative for one polarisation and positive for another, and that is the widest of several such stretches. But to count as hyperbolic it has to be larger in size than ε₂ in both, and no such range is 0.05 eV wide. Within that stretch it comes nearest at 4.56 eV, where ε is −2.7 + 4.0i across c and 4.9 + 5.1i along c.", "The remaining notes are on the crystal's structure and ground state.", "Another structure of this formula, one from OQMD in space group Cmcm, lies 8 meV per atom below the crystal."]}, "run_times": {"this_property": ["r²SCAN single point with independent-particle optics (4 atoms, 700 k-points, 175-point k-mesh for the optics, 62 bands, k·p interpolation between the k-points): 19 s on 4 vCPUs (AMD EPYC)."]}}